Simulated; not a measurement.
{"formula": "Fr2TlAsCl6", "space_group": "Fm-3m", "property": "spin–orbit splittings at the band edges", "method": {"name": "r²SCAN with spin–orbit coupling", "program": "dft", "known_error": "In our tests on 11 semiconductors with no atom heavier than tellurium, r²SCAN's split-off energies were typically 5% under the measured ones (in Carrier and Wei, arXiv:cond-mat/0403409), while its gaps are usually too narrow, and its spin splittings have had only one test against measurement (Sakano et al., arXiv:1205.3005)."}, "notes": ["The bands, and so the gap, were made self-consistent with spin–orbit coupling, with no atom moved.", "The crystal has an inversion, which with time reversal keeps every level twofold, so no band's spins are split.", "The remaining notes are on the crystal's structure and ground state.", "Nearly all the compounds of Fr from which the hull is built are copies of like elements' compounds, so a missing competing phase is likelier than usual.", "Without spin–orbit coupling, the gap in r²SCAN+rVV10 of a halide of Tl or Pb is typically about 10% too narrow.", "With spin–orbit coupling a gap in r²SCAN+rVV10 is usually too narrow, so it needn't be nearer the real one than the gap without."], "values": {"r²SCAN_gap_without_the_coupling_eV": 1.56, "r²SCAN_gap_with_the_coupling_eV": 1.07, "valence_top_at": "Γ", "conduction_bottom_at": "Γ", "valence_spin_splitting_meV": 0, "valence_spin_splitting_coefficient_α_eV_Å": 0, "conduction_split_off_energy_eV": 0.65, "conduction_spin_splitting_meV": 0, "conduction_spin_splitting_coefficient_α_eV_Å": 0}, "structure": {"cell": {"a": 10.913}, "sites": [["Fr", "8c", 0.25, 0.25, 0.25], ["Tl", "4a", 0, 0, 0], ["As", "4b", 0.5, 0.5, 0.5], ["Cl", "24e", 0.2716, 0, 0]], "relaxed_in": "r²SCAN+rVV10", "starting_structure": "a guess, made by putting other elements into another crystal's structure, with its cell estimated from like compounds, by learned potentials and a fit to DFT's volumes"}, "ground_state": {"method": "r²SCAN+rVV10", "program": "dft", "energy_above_hull_meV_per_atom": 20, "magnetic_order": "none"}, "notes_on_the_results": {"notes": ["Without the coupling, the conduction edge at Γ is a threefold level. With it, the edge there is twofold, counting spins, and a fourfold level lies 655 meV higher, which is the split-off energy.", "Without the coupling, the valence edge isn't a threefold level that lies clear of the other bands, so it gets no split-off energy."]}, "run_times": {"this_property": ["r²SCAN single point, 2 runs (10 atoms): 8 s (3×3×3 k-mesh) and 12 s (5×5×5 k-mesh) on 4 vCPUs (Intel Xeon).", "r²SCAN single point with band energies, 2 runs (10 atoms, 3×3×3 k-mesh): 8 s (bands at 2 k-points) and 14 s (bands at 20 k-points) on 4 vCPUs (Intel Xeon).", "r²SCAN+SOC single point with band energies (10 atoms, 3×3×3 k-mesh, with a search for the band edges over many further k-points): 51 s on 16 vCPUs (Intel Xeon).", "Together these used 16 vCPU-minutes."]}}